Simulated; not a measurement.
{"fragment": "NiF", "formula": "NiF", "face": "NiSi(010)", "about": "Part of a network of reactions for the thermal atomic layer deposition of NiSi on itself. The slab was cut from the crystal at rev-vdW-DF2's lattice (a = 5.156, b = 3.364, c = 5.600 Å), and is 6.7 Å thick, with its lowest 40% of atoms held and Ni and Si outermost. In rev-vdW-DF2 its surface energy is 16% above that of the lowest face that was tried, (111), at chemical potentials midway between those of the film's equilibria with its two neighbouring solids. In rev-vdW-DF2's tests of this slab with Cl, CO and an adatom, a finer k-mesh than the energies' moved an energy of adsorption by up to 0.01 eV (0.9%), a wider cell (where the site was the same) by 0.05 eV (3.9%), and more held layers by 0.03 eV (2.3%), where the percentages are of those energies' mean size. Large adsorbates in the wide cell also shift the top atoms sideways, by up to 0.5 Å, which those tests don't cover. ", "method": "Plane-wave PAW DFT. rev-vdW-DF2 made the structures and vibrations, from starts that learned potentials proposed, and r²SCAN+rVV10, optB88-vdW and RPBE are single points on those structures. optB88-vdW is close kin to rev-vdW-DF2, so their agreement shows little, and RPBE has no dispersion, so it binds large fragments too weakly. A star marks what is adsorbed. Each fragment is alone in its cell on a clean face, where a film that grows is crowded and rough. Energies are electronic, with no zero-point energy unless they say so. The slab is Ni40Si40, with its lowest 32 atoms held, in a cell of 1.16 nm² by 22.5 Å, with a dipole correction. Its k-mesh is 2×2 shifted for structures and 3×3 shifted for energies, which are extrapolated from a Gaussian smearing of 0.2 eV. Each energy had a search for lower electronic states. rev-vdW-DF2's also tested for a magnet, and the other methods have spin only where it found one. Free molecules and solids were relaxed in rev-vdW-DF2 too, in cells and meshes of their own, and each method has one cutoff for them and the slab. Atoms count as bonded within 1.22 times the sum of their covalent radii plus 0.1 Å, and hollows of different stacking aren't told apart. Wavenumbers are with the slab held still, so by the reduced mass the stretch of a bond to one of its atoms is too low, by up to about half where that atom is much the lighter.", "search": "The learned potential PET-MAD relaxed 40 starts, which were made by docking it at random sites. It then tried 16 changes to the lowest. Another learned potential relaxed 48 more starts. DFT relaxed 3 of the proposed structures.", "known_errors": ["Against 9 binding energies of H, O and small molecules on Ru, Rh and Ir, derived from measurements, the mean absolute error was 0.33 eV (29% of the mean size) in rev-vdW-DF2, 0.49 (43%) in r²SCAN+rVV10, 0.33 (29%) in optB88-vdW and 0.29 (25%) in RPBE. In rev-vdW-DF2, all of them were too strong. RPBE's error is mostly that of NH₃ and two alkanes, which it binds too weakly or not at all. In rev-vdW-DF2, 7 differences between them of over 0.2 eV (0.61 on average) were 25% off, and 100% had the right sign. So rev-vdW-DF2 missed our pass mark (0.2 eV and 25%, with differences under 50% off and 85% right in sign). Trends between faces are barely tested. No measured case had a halogen, a precursor or a large ligand, or was on Mo or a compound.", "In all 26 whole reactions that were checked against tabulated enthalpies (of metal halides, carbonyls and RuO₄), all four methods put the way from the gaseous precursor to the film too far uphill, by a mean 1.6 to 1.9 eV a molecule (47% to 57% of the mean size). Their spread doesn't show this error, and how it's shared among the steps is unknown.", "A random 75 early fragments were searched again, about three times as hard and from another seed. In rev-vdW-DF2 that found a state over 0.1 eV lower (3% of a mean formation energy) in 6 of them, by at most 0.8 eV. The larger ones among them had had about 50 to 65 starts on PET-MAD, where later ones have 112."], "first_starts_that_became_something_else_on_PET-MAD": {"Ni* + F*": 14}, "formation_energy_eV": {"reaction": "Ni(solid) + HF(g) → NiF* + 0.5 H2(g)", "rev-vdW-DF2": -0.71, "r²SCAN+rVV10": -0.88, "optB88-vdW": -0.76, "RPBE": -0.5, "range": "0.38 eV, 53% of their mean size (0.17 eV without RPBE)", "signs": "agree"}, "in_rev-vdW-DF2": {"bonded": "Ni to 4 Ni and 3 Si; F to 1 Ni", "bonds_to_the_slab_Å": {"Ni1–Si(s)": [2.18, 2.2, 2.39], "Ni1–Ni(s)": [2.46, 2.52, 2.62, 2.77], "F2–Ni(s)": [2.04]}, "own_bonds_Å": {"Ni1–F2": 1.89}, "bader_charge_e": -0.75, "bader_charges_e": {"Ni1": -0.08, "F2": -0.67}, "work_function_eV": {"clean": 5.01, "with_it": 5.33}, "d_band_centre_of_the_bonded_atoms_when_clean_eV": -2.02, "largest_move_of_a_slab_atom_Å": 0.33, "wavenumbers_cm-1": "109 156 194 222 240 461", "poses_and_their_eV_above_it_on_the_structures_mesh": [["Ni to 4 Ni and 3 Si; F to 1 Ni", 0.0], ["Ni to 2 Ni and 2 Si; F to 1 Si", 0.26]], "structure_Å": "Ni1 0.00 0.00 0.52; F2 0.85 -1.05 1.84; Si(s) 1.10 -0.08 -1.59; Ni(s) -0.49 -1.72 -1.59; Ni(s) -1.12 0.88 -1.56; Si(s) 0.11 2.14 0.12; Si(s) -2.00 -0.75 0.00; Ni(s) 1.80 -1.62 0.13; Ni(s) 2.33 1.03 -0.10"}, "doubts": ["Some of these results are doubtful; see the notes after them."], "notes_on_the_results": {"doubts": ["In DFT 1 of its 3 starts didn't stay whole, and the lowest of those became Ni* + F*, so this minimum may be a high and short-lived one, whose energy is no guide to how strongly the face binds it."]}, "run_times": ["a search for a fragment's poses with the learned potential PET-MAD (82 atoms): 182 s on 16 vCPUs (Intel Xeon).", "relaxations with a learned potential, and not DFT (82 atoms): 9 s on one shared H100.", "rev-vdW-DF2 relaxation of a slab, 4 runs (80 to 82 atoms): 40 to 115 s each on 16 vCPUs (AMD EPYC, Intel Xeon).", "rev-vdW-DF2 single point on a slab, with a search for lower electronic states, 3 runs (80 to 82 atoms): 25 to 346 s each on 16 vCPUs (AMD EPYC, Intel Xeon).", "r²SCAN+rVV10 single point on a slab, with a search for lower electronic states, 2 runs (80 to 82 atoms): 155 to 243 s each on 16 vCPUs (AMD EPYC, Intel Xeon).", "optB88-vdW single point on a slab, with a search for lower electronic states, 2 runs (80 to 82 atoms): 48 to 85 s each on 16 vCPUs (Intel Xeon).", "RPBE single point on a slab, with a search for lower electronic states, 2 runs (80 to 82 atoms): 28 to 35 s each on 16 vCPUs (AMD EPYC).", "rev-vdW-DF2 force constants of an adsorbate by finite differences in the DFT code (82 atoms): 177 s on 16 vCPUs (AMD EPYC)."]}